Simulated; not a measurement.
{"formula": "LaFe4Cm3O12", "space_group": "Pm", "property": "effective masses", "method": {"name": "r²SCAN+U without spin–orbit coupling or phonons, as the bare bands' conductivity masses, averaged over each edge's carriers at 300 K", "program": "The DFT code and BoltzTraP2 26.3.1"}, "notes": ["A carrier's mass is the harmonic mean over directions.", "The distance to the next band is the least at one k-point, among the states within 0.1 eV of the edge.", "The masses are averaged over magnetic domains.", "A density-of-states mass is that of one band with both spins which would hold as many carriers.", "The moments are held in their order, which a real crystal may have lost at 300 K. Another order, even of nearly the same energy, can halve or double a heavy mass.", "These masses can depend strongly on the U, and with the same U two codes differed by a quarter in one of our tests. Real carriers in such a crystal may hop as small polarons, which are left out.", "In reality an actinide's 5f bands are much changed by spin–orbit coupling and by correlation, which are left out, so the figures for any edge that is made of them are only a rough guide.", "Coordinates of k are in the reciprocal axes of the conventional cell.", "The remaining notes are on the crystal's structure and ground state.", "Nearly all the compounds of Cm from which the hull is built are copies of like elements' compounds, so a missing competing phase is likelier than usual.", "In our tests on oxides, the gap in r²SCAN with a U missed measured ones by 0.5 eV on average, and was about as often too wide as too narrow.", "With spin–orbit coupling a gap in r²SCAN+U is usually too narrow, so it needn't be nearer the real one than the gap without.", "r²SCAN+U can choose the wrong magnetic order, or give one to a crystal that really has none."], "caution": "Some of these results are doubtful; see the notes after them.", "structure": {"cell": {"a": 5.457, "b": 7.793, "c": 5.619, "beta": 90.14}, "sites": [["La", "1a", 0.0027, 0, 0.0074], ["Fe", "2c", 0.0107, 0.2515, 0.5532], ["Fe", "2c", 0.5135, 0.2521, 0.0508], ["Cm", "1a", 0.5258, 0, 0.4982], ["Cm", "1b", 0.0267, 0.5, 0.1078], ["Cm", "1b", 0.4987, 0.5, 0.6043], ["O", "1a", 0.1057, 0, 0.5708], ["O", "1a", 0.4338, 0, 0.0783], ["O", "1b", 0.6075, 0.5, 0.0213], ["O", "1b", 0.9181, 0.5, 0.5254], ["O", "2c", 0.2162, 0.3004, 0.8465], ["O", "2c", 0.3043, 0.3003, 0.3438], ["O", "2c", 0.7131, 0.2027, 0.7532], ["O", "2c", 0.8035, 0.2063, 0.2606]], "relaxed_in": "r²SCAN+U (U = 2.5 eV on Fe)", "starting_structure": "a guess, made by putting other elements into another crystal's structure, with its cell estimated from like compounds, by learned potentials and a fit to DFT's volumes"}, "values": {"electron_mass_mₑ": 11, "electron_masses_by_direction_mₑ": {"along c": 5.2, "along b": 17, "along a": 30}, "electron_density_of_states_mass_mₑ": 8.0, "effective_density_of_conduction_states_at_300_K_per_cm3": 5.6e+20, "conduction_bottom_at": "zone-boundary point k = (0.5, 0.5, 0)", "distance_to_the_next_conduction_band_of_its_spin_eV": 0.0, "distance_to_the_conduction_bottom_of_the_other_spin_eV": 0.01, "hole_mass_mₑ": 4.7, "hole_masses_by_direction_mₑ": {"along b": 4.2, "at 3° from [101]": 4.8, "at 2° from [10−1]": 5.3}, "hole_density_of_states_mass_mₑ": 7.2, "effective_density_of_valence_states_at_300_K_per_cm3": 4.8e+20, "valence_top_at": "near k = (0.14, 0.39, 0.47)", "distance_to_the_next_valence_band_of_its_spin_eV": 0.0, "distance_to_the_valence_top_of_the_other_spin_eV": 0.05}, "ground_state": {"method": "r²SCAN+U", "program": "dft", "energy_above_hull_meV_per_atom": 3, "magnetic_order": "ferrimagnetic"}, "notes_on_the_results": {"notes": ["HSE06 puts the valence top at zone-boundary point k = (0.5, 0.5, 0), so the holes' masses may differ from these."], "on_the_method": {"known_error": "We have no test on magnets or on bands as narrow as its electrons' and holes', whose masses depend strongly on the functional and the U, and whose real carriers often hop as small polarons."}}, "run_times": {"this_property": ["r²SCAN+U single point with band energies, 6 runs (20 atoms, 168 k-points, spin-polarised): from 3.8 min (bands at 1 k-point) to 9.5 min (bands at 320 k-points) on 16 vCPUs (Intel Xeon), summing to 37 min.", "BoltzTraP2, band interpolation and Boltzmann transport (20 atoms, 26 bands, 624 irreducible k-points): 19 s on 4 vCPUs (AMD EPYC).", "Together these used 10 vCPU-hours."]}}